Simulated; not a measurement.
{"formula": "Ho3Cu4Sn4", "space_group": "C2/m", "property": "relaxed structure and formation energy", "method": {"name": "r²SCAN", "program": "our DFT code", "known_error": "On compounds of trivalent lanthanides with 4f in the core in our tests, it missed measured volumes by 1.5% and five formation enthalpies by 0.1 eV per atom on average. Its competing phases and elements may have used any of our builds. Put on one zero, their energies agreed within 0.13 meV per atom in nine of ten, but about one magnetic run in fifty ended in another state."}, "notes": ["A learned potential took the relaxation's first steps, and DFT finished it. No distortion of lower symmetry was looked for, except any that an order of spins or orbitals brings, so the crystal may be unstable against one.", "The values with spin–orbit coupling rest on a further run, with no atom moved. All the others leave it out. The coupling's change in the states at the Fermi level is from a coarse mesh of k-points, which in our tests left it up to 0.06 per eV per atom off.", "The hull is built from a list of measured and predicted phases of these elements, in the same method. Most of those were relaxed by a learned potential and then loosely by DFT, which in a few left the potential's cell as it was.", "The states at the Fermi level are averaged over about 0.1 eV.", "A label such as Ho1 counts that element's sites, in the structure's order.", "Ho is calculated as trivalent, with its 4f electrons held in the core, so their moment and levels are left out. Its PAW file is pslibrary's, regenerated with an added f projector that was set by agreement with VASP.", "Holding 4f in the core leaves false steps in formation energy from one lanthanide to the next. The energy above the hull mostly cancels these steps. r²SCAN puts grey tin, the reference for Sn, about 0.1 eV per atom too far below white tin, the metal (against the real difference in Mehl et al., arXiv:2010.07168). So a metal's formation energy can be about 0.1 eV too high for each Sn atom, as our fit to measured intermetallics also finds, with a wide scatter. That changes its energy above the hull only where elemental Sn is a competing phase. A frozen 4f shell overstates the lanthanides' contraction.", "Its values with spin–orbit coupling are our DFT code's without it, plus the changes that VASP finds in r²SCAN, since our DFT code can't add it with our PAW files that hold 4f electrons in the core."], "values": {"formation_energy_eV_per_atom": -0.558, "energy_above_hull_meV_per_atom": 9, "band_gap_eV": 0.0, "states_at_fermi_level_per_eV_per_atom": 0.2, "unenhanced_sommerfeld_coefficient_mJ_per_K2_per_mol_of_atoms": 0.48, "density_g_per_cm3": 9.13, "volume_Å3_per_atom": 20.23, "magnetic_order_without_4f_moments": "none", "formation_energy_with_spin_orbit_eV_per_atom": -0.555, "band_gap_with_spin_orbit_eV": 0.0, "states_at_fermi_level_with_spin_orbit_per_eV_per_atom": 0.2, "dimensions_of_bonding": 3, "is_polar": false, "nearest_neighbours_Å": {"Cu–Cu": 2.6, "Cu–Sn": 2.6, "Ho–Sn": 3.02, "Ho–Cu": 3.06}, "neighbours": {"Ho1": "6 Sn (4 at 3.02 and 2 at 3.16 Å) and 4 Cu at 3.44 Å", "Ho2": "6 Cu at 3.06 to 3.26 Å, 7 Sn at 3.13 to 3.50 Å and 2 Ho at 3.82 and 3.86 Å [1 more Sn at 3.85 Å]", "Cu1": "3 Cu (1 at 2.60 and 2 at 3.07 Å), 4 Sn (1 at 2.62, 1 at 2.68 and 2 at 2.69 Å) and 3 Ho (1 at 3.06 and 2 at 3.21 Å)", "Cu2": "4 Sn (1 at 2.60, 2 at 2.62 and 1 at 2.75 Å), 1 Cu at 2.60 Å and 5 Ho (2 at 3.10, 1 at 3.26 and 2 at 3.44 Å)", "Sn1": "6 Cu at 2.62 to 2.75 Å and 4 Ho (2 at 3.13, 1 at 3.16 and 1 at 3.50 Å) [1 more Ho at 3.85 Å]", "Sn2": "2 Cu at 2.60 and 2.62 Å, 1 Sn at 2.81 Å and 6 Ho (2 at 3.02, 2 at 3.21 and 2 at 3.27 Å)"}, "lowest_mixture_of_other_formulas": [{"formula": "HoCuSn", "space_group": "F-43m", "share_of_atoms": 0.818, "formation_energy_eV_per_atom": -0.693, "structure_is_by_analogy": true}, {"formula": "Cu", "share_of_atoms": 0.091}, {"formula": "Sn", "share_of_atoms": 0.091}], "energy_above_that_mixture_meV_per_atom": 9}, "structure": {"cell": {"a": 16.072, "b": 4.417, "c": 6.916, "beta": 114.97}, "sites": [["Ho", "2a", 0, 0, 0], ["Ho", "4i", 0.131, 0, 0.644], ["Cu", "4i", 0.318, 0, 0.6246], ["Cu", "4i", 0.3399, 0, 0.0196], ["Sn", "4i", 0.217, 0, 0.2015], ["Sn", "4i", 0.4913, 0, 0.6942]], "relaxed_in": "r²SCAN", "before_relaxation": {"source": "a calculated one from the Materials Project", "space_group": "C2/m", "cell": {"a": 16.121, "b": 4.429, "c": 6.9, "beta": 115.14}, "sites": [["Ho", "2a", 0, 0, 0], ["Ho", "4i", 0.1316, 0, 0.6368], ["Cu", "4i", 0.3249, 0, 0.6341], ["Cu", "4i", 0.333, 0, 0.0175], ["Sn", "4i", 0.2164, 0, 0.2101], ["Sn", "4i", 0.4966, 0, 0.6996]]}}, "notes_on_the_results": {"notes": ["The formation energy is relative to hcp Ho (taken without spin, though weak 5d moments would lower that metal by about 20 meV per atom in r²SCAN with 4f frozen), fcc Cu and grey Sn.", "Another structure of this formula, one from the Materials Project in space group Immm, is level with the crystal, and has nearly the same volume.", "The relaxed crystal is itself among the listed phases, one from the Materials Project, and the Materials Project or the COD lists a sample in its space group.", "No lower state came from starting with parallel spins."]}, "run_times": {"relaxation_and_ground_state": ["Our DFT code, r²SCAN single point, 2 runs (11 atoms): 14 s (135 k-points, light settings) and 20 s (48 k-points, spin-polarised) on 4 vCPUs (AMD EPYC).", "Our DFT code, r²SCAN single point, 3 runs (11 atoms): from 9 s (135 k-points, spin-polarised, light settings) to 17 s (432 k-points) on 16 vCPUs (AMD EPYC), summing to 36 s.", "Our DFT code, r²SCAN relaxation (11 atoms, 200 k-points, 5 steps): 17 s on 16 vCPUs (AMD EPYC).", "Our DFT code, r²SCAN single point with band energies (11 atoms, 192 k-points, bands at 282 k-points): 20 s on 16 vCPUs (AMD EPYC)."]}}